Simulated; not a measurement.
{"formula": "Cd3GeBr8", "space_group": "R-3m", "property": "effective masses", "method": {"name": "r²SCAN+rVV10 without spin–orbit coupling or phonons, as the bare bands' conductivity masses, averaged over each edge's carriers at 300 K", "program": "The DFT code and BoltzTraP2 26.3.1", "known_error": "In our tests against HSE06 with spin–orbit coupling, r²SCAN's mean masses were 8% off for the electrons of 12 semiconductors and 13% off for the holes of nine, which were mostly too light."}, "notes": ["A carrier's mass is the harmonic mean over directions.", "The distance to the next band is the least at one k-point, among the states within 0.1 eV of the edge.", "Coordinates of k are in the reciprocal axes of the conventional cell.", "The remaining notes are on the crystal's structure and ground state.", "The gap of a halide in r²SCAN+rVV10 is typically 25 to 35% too narrow, by our tests."], "values": {"electron_mass_mₑ": 0.33, "electron_masses_by_direction_mₑ": {"in the ab plane": 0.32, "along c": 0.36}, "electron_density_of_states_mass_mₑ": 0.33, "effective_density_of_conduction_states_at_300_K_per_cm3": 4.7e+18, "conduction_bottom_at": "Γ", "distance_to_the_next_conduction_band_eV": 0.37, "hole_mass_mₑ": 2.0, "hole_masses_by_direction_mₑ": {"in the ab plane": 1.8, "along c": 2.4}, "hole_density_of_states_mass_mₑ": 6.8, "effective_density_of_valence_states_at_300_K_per_cm3": 4.5e+20, "valence_top_at": "near k = (0.24, 0.49, 0.52)", "distance_to_the_next_valence_band_eV": 0.84}, "structure": {"cell": {"a": 7.976, "c": 18.921}, "sites": [["Cd", "9d", 0.5, 0, 0.5], ["Ge", "3b", 0, 0, 0.5], ["Br", "6c", 0, 0, 0.2492], ["Br", "18h", 0.1651, 0.8349, 0.0831]], "relaxed_in": "r²SCAN+rVV10", "starting_structure": "a calculated one from the Alexandria database"}, "ground_state": {"method": "r²SCAN+rVV10", "program": "dft", "energy_above_hull_meV_per_atom": 8, "magnetic_order": "none"}, "notes_on_the_results": {"notes": ["The remaining notes are on the crystal's structure and ground state.", "The crystal's relaxation began in space group C2/m with 12 atoms in the primitive cell, and ended within 0.03 Å of the higher symmetry of space group R-3m."]}, "run_times": {"this_property": ["r²SCAN+rVV10 single point with band energies, 6 runs (12 atoms, 3×3×3 k-mesh): from 7 s (bands at 256 k-points) to 20 s (bands at 320 k-points) on 16 vCPUs, summing to 64 s.", "r²SCAN+rVV10 single point with band energies (12 atoms, 3×3×3 k-mesh, bands at 1 k-point): 6 s on 4 vCPUs (Intel Xeon).", "BoltzTraP2, band interpolation and Boltzmann transport (12 atoms, 4 bands, 586 irreducible k-points): 22 s on 4 vCPUs (AMD EPYC).", "Together these used 19 vCPU-minutes."]}}